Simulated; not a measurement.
{"property": "capture of carriers at a defect's level", "host": "Hf₀.₅Zr₀.₅O₂ in hafnia's polar orthorhombic form, with Hf and Zr in alternate (001) planes", "formula": "HfZrO4", "space_group": "Pc", "defect": "F on a site of O next to a vacancy of Zr", "symbol": "F_O–v_Zr", "level": "(-1/-2)", "lies_on": "site 1 of O's 4 kinds (1 Hf and 2 Zr at a mean 2.11 Å in the crystal)", "method": "Every value is calculated by DFT, and not measured, in our plane-wave PAW DFT code. Each is under its method's name: the screened hybrid HSE06; DD-r²SCAN, which is r²SCAN with a share of 1/ε∞ = 0.205 of unscreened exact exchange; the middle-range hybrid HISS; or plain r²SCAN, whose gap is too narrow. The cell has 144 sites, on r²SCAN's lattice, with one mean-value k-point and smooth cutoffs centred on 510 eV (HSE06 and HISS) and 570 eV (DD-r²SCAN and r²SCAN). Each charge's start came from a search of many sites, shapes and spins in r²SCAN and HSE06, on an earlier build. HSE06 relaxed those starts. To find two states that a downhill path joins, one charge's structure is then given the other charge and relaxed. Each method relaxed both states at those spins, and followed each along the line through the minima, with closed shells kept unpolarised. Lower electronic states were searched for at both minima's structures, and not at the other points. The points take a looser SCF tolerance than the default, which moved a test's energy by under 0.2 meV. Where the carrier leaves its orbital on the defect, the difference of the two curves is extended as a straight line. Levels have Kumagai and Oba's correction (Phys. Rev. B 89, 195205), and count from that method's own band edges. The ions beyond the cell are added, as a second vibration that a point charge displaces, to the relaxation energies, Huang–Rhys factors, light, barriers and cross-sections. Cross-sections follow Alkauskas, Yan and Van de Walle (Phys. Rev. B 90, 075202), on each method's anharmonic curves. All take HSE06's electron–phonon coupling with the bands within 26 meV of the edge, uncorrected for the cell's charge, and a point charge's Sommerfeld factor at HSE06's harmonic mean mass. That analysis is by our own code. There is no spin–orbit coupling, dispersion term, vibrational entropy or narrowing of the gap by vibrations.", "lab_check": {"result": "This kind missed most of the marks that were set before it was compared with measurements. Only its levels passed. The figures are HSE06's, mostly for Si, Ge and GaN, and no gate oxide or silicon nitride was checked.", "levels": "Passed in HSE06 and DD-r²SCAN, and missed in the other two. 55 of 57 were found, and missed by 0.13 eV on average (10% of the gap), and by up to 0.67. DD-r²SCAN's missed by 0.13, HISS's by 0.18 and r²SCAN's by 0.28. Differences within a host missed by 0.14 eV, which is 90% of their mean size, though those over 0.2 eV had the right sign in 93% of pairs. The only three in oxides (Ga₂O₃ and ZnO) were all about 0.4 eV too shallow (34 to 71% of their depth). HSE06's gaps of GaN and AlN are 8% too narrow, and the other hybrids' 5 to 16% too wide. Oxides' gaps may be further off.", "relaxation_energies": "Missed. 20 were too large by 0.17 eV on average (53% of the measured mean), as an offset and not a factor, and the other hybrids' were larger still. In GaN about 0.07 eV of that comes from how the measured ones are defined. Changes within a host were good to 28%, and those over 0.1 eV had the right sign in 96% of pairs. Ten phonon energies were 37% too low, largely as they leave out the ions beyond the cell.", "light": "Missed. All 16 energies were too low, by 0.45 eV on average (17%; DD-r²SCAN's missed by 12% and HISS's by 11%) and by up to 1.3 in ZnO, though changes over 0.2 eV within a host all had the right sign. Ten widths in GaN were within 11% on average, but their order was unreliable.", "cross_sections": "Missed badly. 30 of 44 got a value. The 16 that release under three times their relaxation energy were off by a median factor of 10, and by up to 10⁵. The other 14 were off by a median factor of about 6,000, and by up to 10¹⁰ or more, nearly all too low, as were all 7 at attractive centres.", "barriers": "Missed. The cross-sections' own had a value for only 11, which missed by 0.02 eV on average, or as much as their size. Of the 16 classical barriers on the curves, 8 were under 0.1 eV, and the rest were 0.12 to 2.3 eV. So a high barrier or a small cross-section here doesn't show that the real capture is slow."}, "known_error": "A random sample, of 69 levels of 25 defects, was repeated in HSE06 in a cell about twice as large, at one k-point. In gaps over 2 eV the levels moved by 0.3% of the gap on average, the relaxation energies by 1.5% of their mean and the barriers by 5% of theirs. In narrower gaps those were 1.3%, 7% and 27%, the last mostly in a few cases. Cross-sections typically moved under twofold, but at worst by over 10⁵ (in Ge). By the later, fuller set of those repeats, about one in nine distances between the minima, and one in seven Huang–Rhys factors, moved by 10% or more. Searching 26 crossings in all coordinates changed their barriers by about 20% of their mean, and lowered 5 by over 0.1 eV. In a small cell, VASP's HSE06 repeated 172 sums of the two relaxation energies to 0.3% of their mean in the wider gaps, and to 0.5% in the narrower. In one more it ended in another electronic state, and was 55% higher. A barrier that rests on an extended curve is rough. Searching 61 defects again, with three times the random moves, found a lower state at 7 of their 183 stable charges (4%).", "definitions": "Q is the mass-weighted distance along the straight line from the higher charge's minimum (x = 0) to the lower's (x = 1). A charge's relaxation energy is its energy at the other's structure above its own minimum. Its phonon energy is from the cell's curvature along Q about that minimum, and its Huang–Rhys factor counts the phonons in its relaxation. A barrier on the curves is the least classical energy at which the two states meet, with the carrier at its band's edge. Tunnelling or a crossing off the line can make a real activation energy far lower, and a repulsive centre's field adds to it. Marcus's is (released − λ)²/4λ, for the mean relaxation energy λ, where the two are within twofold. A capture is inverted if it releases more than the final charge's relaxation energy. Light's energies are vertical ones, between the level and that band's edge. They're given where they lie in the gap and both charges keep the carrier on the defect, and don't show that it glows. A width is at half height, for a Gaussian. It takes one vibration along the line for all those in the cell, and so is narrower than they would give wherever soft and stiff ones both take part. A cross-section is for direct capture by many phonons alone, into one final structure, and is the coefficient over √(3kT/m), with the density-of-states mass. It leaves out capture through excited or hydrogen-like states, other vibrations, Auger capture and light, so a real one can be far larger. The carrier is taken to be in its band, though many oxides trap holes by themselves. A host's atom between the sites, with an empty site beside it, has sometimes just swung aside by about 1 Å, with its bonds whole. A small v is a vacancy.", "notes_with_values_in_HSE06_unless_they_name_another_method": ["In this host HSE06 traps a hole with no defect, about 0.35 eV from its band's edge. So a defect binds one only by as much as its level is deeper than that.", "Some of these results are doubtful; see the notes after them."], "band_gap_eV": {"HSE06": 5.62, "DD-r²SCAN": 6.33, "HISS": 6.49, "r²SCAN": 4.47}, "level_above_valence_band_eV": {"HSE06": 1.73, "DD-r²SCAN": 1.87, "HISS": 2.26, "r²SCAN": 0.7}, "distance_between_the_minima_u½Å": {"HSE06": 3.74, "DD-r²SCAN": 3.87, "HISS": 4.05, "r²SCAN": 3.8}, "longest_move_of_an_atom_Å": {"HSE06": 0.52, "DD-r²SCAN": 0.56, "HISS": 0.62, "r²SCAN": 0.48}, "part_of_each_relaxation_energy_from_ions_beyond_the_cell_eV": 0.29, "states": [{"charge": -1, "net_spin_μB": 0, "structure_in_HSE06": "One O lies between the sites, with 1 O at 1.45 Å, 2 Hf at 2.12 to 2.18 Å and 1 Zr at 2.56 Å. One F lies on a 3-fold site of O, with 1 Hf at 2.11 Å, 1 Zr at 2.18 Å and 2 O at 2.45 to 2.70 Å. A 7-fold site of Zr is empty, 3.21 Å from the O and 2.08 Å from the F. A 3-fold site of O is empty, 1.12 Å from the O and 3.05 Å from the F. The two empty sites are 2.16 Å apart. Those two atoms are 4.10 Å apart.", "relaxation_is_a_rough_one_from_an_extended_curve_in": "r²SCAN", "relaxation_energy_eV": {"HSE06": 2.42, "DD-r²SCAN": 2.51, "HISS": 3.3, "r²SCAN": 1.36}, "phonon_energy_meV": {"HSE06": 75, "DD-r²SCAN": 76, "HISS": 85, "r²SCAN": 66}, "Huang_Rhys_factor": {"HSE06": 32.0, "DD-r²SCAN": 33.0, "HISS": 39.0, "r²SCAN": 20.0}}, {"charge": -2, "net_spin_μB": 1, "structure_in_HSE06": "One F lies on a 3-fold site of O, with 1 Hf at 2.11 Å, 1 Zr at 2.18 Å and 2 O at 2.45 to 2.70 Å. A 7-fold site of Zr is empty, 2.08 Å from the F. Of the host's other atoms, these have drawn together: O–Zr from 3.45 to 2.73 Å.", "relaxation_energy_eV": {"HSE06": 3.83, "DD-r²SCAN": 4.02, "HISS": 4.22, "r²SCAN": 3.61}, "phonon_energy_meV": {"HSE06": 33, "DD-r²SCAN": 33, "HISS": 33, "r²SCAN": 32}, "Huang_Rhys_factor": {"HSE06": 110.0, "DD-r²SCAN": 120.0, "HISS": 120.0, "r²SCAN": 110.0}}], "electron_capture": {"reaction": "F_O–v_Zr(-1) + e⁻ → F_O–v_Zr(-2)", "centre": "repulsive", "energy_released_eV": {"HSE06": 3.89, "DD-r²SCAN": 4.46, "HISS": 4.24, "r²SCAN": 3.77}, "barrier_rests_on_an_extended_curve_in": "HSE06, DD-r²SCAN and HISS", "barrier_on_the_curves_eV": {"HSE06": 0.0, "DD-r²SCAN": "0.0 to 0.2, by where the extension begins", "HISS": 0.01, "r²SCAN": 0.0}, "Marcus's_barrier_eV": {"HSE06": 0.05, "DD-r²SCAN": 0.11, "HISS": 0.02}, "emitted_light_eV": {"HSE06": 0.06, "DD-r²SCAN": 0.44, "r²SCAN": 0.15}, "no_cross_section": "No usable electron–phonon coupling was obtained."}, "hole_capture": {"reaction": "F_O–v_Zr(-2) + h⁺ → F_O–v_Zr(-1)", "centre": "attractive", "energy_released_eV": {"HSE06": 1.73, "DD-r²SCAN": 1.87, "HISS": 2.26, "r²SCAN": 0.7}, "Marcus's_barrier_eV": {"HSE06": 0.15, "DD-r²SCAN": 0.15, "HISS": 0.15}, "absorbed_light_that_frees_the_carrier_eV": {"HSE06": 5.56, "DD-r²SCAN": 5.89, "HISS": 6.47, "r²SCAN": 4.31}, "doubts_on_the_cross_section": "The coupling was taken at a minimum beyond the stretch over which the curves follow one orbital, so it may be another orbital's. An attractive centre often captures much faster through its hydrogen-like states.", "direct_multiphonon_cross_section_at_300_K_cm²": {"HSE06": 2e-15, "DD-r²SCAN": 4.7e-15, "HISS": 2.8e-16, "r²SCAN": 7.5e-17}, "its_range_among_the_hybrids_in_decades": 1.2, "in_HSE06": {"coupling_eV_per_u½Å": 0.025, "coupling_taken_at": "F_O–v_Zr(-1)", "Sommerfeld_factor_at_300_K": 18.0, "coefficient_at_300_K_cm³_per_s": 1.5e-08, "cross_section_cm²": {"150 K": 4.2e-16, "450 K": 4.5e-15}, "its_activation_energy_near_300_K_eV": 0.06}}, "agreement_between_methods": {"the_level_lies": {"in the gap's lower half": "HSE06, DD-r²SCAN, HISS and r²SCAN"}, "the_lower_barrier_on_the_curves_is": {"the electron's": "HSE06, HISS and r²SCAN"}, "the_electron's_capture_is": {"inverted": "HSE06, DD-r²SCAN, HISS and r²SCAN"}, "the_hole's_capture_is": {"not inverted": "HSE06, DD-r²SCAN, HISS and r²SCAN"}, "range_of_λ_among_the_hybrids_as_percent_of_its_mean": 19}, "atoms_in_HSE06": {"orbital_that_takes_the_carrier": "By Löwdin's projections at x = 0.4 and one k-point, which can make like atoms differ, it has 45% on O1 (mostly p) and 39% on O2 (mostly p), and 1% on the half of the atoms that is furthest from the defect.", "bonds_and_near_distances_that_change_most_Å_from_-1_to_-2": ["O1–O2 1.447 → 2.228", "O9–O1 5.470 → 4.961", "O1–F1 4.100 → 3.648", "O3–O1 3.498 → 3.059", "O2–Zr3 2.248 → 2.069", "O1–Zr2 2.557 → 2.731", "Zr2–O2 2.265 → 2.153", "O10–Hf2 2.112 → 2.207", "O1–Hf3 2.176 → 2.091"], "columns": "atom | place at x = 0, in Å from the defect's middle | move to x = 1, in Å | moments at x = 0 and 1, in μB | Bader charges likewise", "nearest_atoms": ["F1 | 0.98 -0.79 -1.76 | 0.00 -0.01 0.01 | 0.00 0.00 | -0.79 -0.80", "O1 | -0.68 -0.10 1.92 | 0.28 0.16 -0.41 | 0.00 0.66 | -0.71 -0.91", "O2 | -1.52 -0.14 3.10 | -0.14 0.10 0.25 | 0.00 0.25 | -0.77 -1.23", "Hf1 | 0.44 -1.74 -3.56 | 0.00 0.00 0.00 | 0.00 0.00 | 2.80 2.79", "Hf2 | -2.31 1.15 1.46 | 0.09 -0.09 0.07 | 0.00 0.00 | 2.73 2.75", "Hf3 | 0.55 -1.88 1.67 | -0.03 0.06 -0.04 | 0.00 0.01 | 2.76 2.77", "Zr1 | 2.78 -1.72 -0.96 | 0.01 -0.01 0.00 | 0.00 0.00 | 2.75 2.75", "O3 | 1.63 2.00 0.35 | 0.01 0.00 -0.01 | 0.00 0.00 | -1.32 -1.32", "O4 | -1.71 -0.16 -1.84 | -0.01 -0.01 0.00 | 0.00 0.00 | -1.28 -1.29", "O5 | -1.19 2.37 0.34 | 0.00 0.01 0.03 | 0.00 0.01 | -1.33 -1.33", "O6 | 1.02 -0.82 3.51 | -0.03 0.00 -0.02 | 0.00 0.00 | -1.35 -1.36", "O7 | -1.12 2.52 -2.39 | 0.01 -0.01 0.01 | 0.00 0.00 | -1.34 -1.34", "O8 | 1.75 -3.06 -2.25 | 0.00 -0.01 0.00 | 0.00 0.00 | -1.39 -1.39", "O9 | 1.85 2.11 -2.39 | 0.00 0.01 0.00 | 0.00 0.00 | -1.32 -1.32", "Zr2 | 0.19 0.97 4.07 | -0.07 -0.04 -0.03 | 0.00 0.00 | 2.73 2.74", "Zr3 | -2.54 -1.86 4.13 | 0.03 0.09 -0.02 | 0.00 0.01 | 2.73 2.73", "O10 | -3.82 2.02 0.27 | 0.03 -0.04 0.02 | 0.00 0.00 | -1.39 -1.39"]}, "curves_in_HSE06": {"columns": "x | Q in u½Å | the cell's energy in eV above its own minimum, of F_O–v_Zr(-1) | of F_O–v_Zr(-2). Brackets mark a point that the curve leaves out, as one charge's electrons are changing their state there or before it, and a dash one that wasn't obtained.", "points": ["-0.40 | -1.51 | 2.664 | –", "-0.32 | -1.19 | 1.451 | –", "-0.23 | -0.85 | 0.631 | –", "-0.15 | -0.58 | 0.264 | (4.274)", "0.00 | 0.00 | 0.000 | (3.540)", "0.20 | 0.75 | 0.268 | 2.135", "0.40 | 1.50 | 0.824 | 1.018", "0.60 | 2.25 | 1.406 | 0.382", "0.80 | 2.99 | 1.848 | 0.082", "1.00 | 3.74 | 2.131 | 0.000", "1.25 | 4.69 | (2.380) | 0.102", "1.62 | 6.08 | (2.802) | 0.582", "1.97 | 7.39 | – | 1.410", "2.33 | 8.71 | – | 2.550"]}, "host_crystal": {"primitive_cell_Å": ["0.0000 5.0511 0.0000", "-0.0077 0.0000 5.0781", "5.2654 0.0000 -0.0080"], "supercell_matrix": [[-2, 1, -1], [1, -2, -1], [-1, -2, 1]], "nearest_image_Å": 12.5, "means_over_directions_in_r²SCAN": {"optical_permittivity": 4.88, "static_permittivity": 23.6, "mean_longitudinal_optical_phonon_meV": 83}, "masses_of_one_band_and_valley_in_HSE06": {"electron": {"density_of_states": 1.8, "harmonic_mean": 1.8}, "hole": {"density_of_states": 2.5, "harmonic_mean": 1.7}}}, "notes_on_the_results": {"notes_with_values_in_HSE06_unless_they_name_another_method": ["This F_O–v_Zr(-1) lies 0.25 eV above the lowest that was found at that charge, which lies on site 2 of O's 4 kinds (2 Hf and 1 Zr at a mean 2.11 Å in the crystal). The level between the two charges' lowest states, which needs a change of site, is at 1.99 eV from the valence band's edge.", "At the other charge's structure F_O–v_Zr(-1) has a lower electronic state than the one whose values are given: by 0.74 eV in HSE06 (net spin 0 μB), 0.98 eV in DD-r²SCAN (net spin 2 μB) and 1.33 eV in HISS (net spin 2 μB).", "F_O–v_Zr(-2) is never the lowest charge (a negative U), by at least 0.27 eV: -1 and -3 are equal at 1.72 eV from the valence band's edge, though their lowest states and its own aren't all on one kind of site.", "In HSE06, DD-r²SCAN and HISS the carrier changes its orbital on the defect between the minima. The curves keep to one orbital, so barriers beyond that change are less sure.", "In HISS an atom moves by over 0.6 Å, so one straight vibration describes the change only roughly."]}, "run_times": ["HSE06 relaxation and search for lower electronic states in our DFT code, 4 runs (143 atoms): 27 to 75 s each on one H100.", "HSE06 in our DFT code: both charges' relaxations, the points of both curves, and the searches for lower electronic states (143 atoms): 308 s on one H100.", "HSE06 relaxation of the perfect supercell, and band edges in the primitive cell, in our DFT code (144 atoms): 24 s on one H200.", "HSE06 electron–phonon couplings with the band edges in our DFT code (143 atoms): 68 s on one H100.", "DD-r²SCAN in our DFT code: both charges' relaxations, the points of both curves, and the searches for lower electronic states (143 atoms): 362 s on one H100.", "DD-r²SCAN relaxation of the perfect supercell, and band edges in the primitive cell, in our DFT code (144 atoms): 31 s on one H200.", "HISS in our DFT code: both charges' relaxations, the points of both curves, and the searches for lower electronic states (143 atoms): 458 s on one H100.", "HISS relaxation of the perfect supercell, and band edges in the primitive cell, in our DFT code (144 atoms): 34 s on one H200.", "r²SCAN in our DFT code: both charges' relaxations, the points of both curves, and the searches for lower electronic states (143 atoms): 1,527 s on 32 vCPUs (Intel Xeon Platinum 8488C).", "r²SCAN relaxation of the perfect supercell, and band edges in the primitive cell, in our DFT code (144 atoms): 30 s on 32 vCPUs (AMD EPYC)."]}